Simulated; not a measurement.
{"formula": "CmCr2B6", "space_group": "Immm", "property": "magnetic ground state among collinear orders", "method": {"name": "r²SCAN", "program": "dft", "known_error": "On compounds of Ce, Yb and the actinides in our tests, it told rightly whether a magnet has a net moment or is an antiferromagnet in 29 of 41, and gave moments to 30 of 43 that have no magnetic order."}, "notes": ["The moments are spins alone, and a site's is that within a sphere whose radius is about 0.4 of its atom's shortest bond.", "The values with spin–orbit coupling rest on a further run, with no atom moved and the spins started along c. All the others leave it out.", "The polarisation is averaged over about 0.1 eV.", "Moments that are too large can reverse the polarisation's sign, as they do in iron.", "Nearly all the compounds of Cm from which the hull is built are copies of like elements' compounds, so a missing competing phase is likelier than usual.", "In our tests r²SCAN made most magnetic metals' net moments too large, a few by over half. A weak moment can be several times too large, and even a large one may not be real."], "caution": "Some of these results are doubtful; see the notes after them.", "values": {"magnetic_order": "ferrimagnetic", "kind_of_order_is_decided_in_this_method": true, "net_moment_μB_per_formula_unit": 5.69, "magnetisation_T": 0.8, "site_moments_μB": {"Cm": 6.52, "Cr": -0.43}, "spin_polarisation_at_fermi_level_percent": 13, "with_spin_orbit": {"sizes_of_spin_moments_μB": {"Cm": 6.33, "Cr": 0.4}, "net_spin_moment_μB_per_formula_unit": 5.57}, "without_it_on_the_same_k_points": {"sizes_of_spin_moments_μB": {"Cm": 6.53, "Cr": 0.4}, "net_spin_moment_μB_per_formula_unit": 5.76}, "list_of_orders": [{"order": "parallel spins on Cm with Cr opposed", "energy_meV_per_magnetic_atom": 0}, {"order": "spins opposed in none of the Cm–Cm pairs at 3.06 Å, half at 5.49 Å and all at 6.52 Å", "energy_meV_per_magnetic_atom": 13.0}, {"order": "spins opposed in none of the Cm–Cm pairs at 3.06 Å, all at 5.49 Å and none at 6.52 Å", "energy_meV_per_magnetic_atom": 37}, {"order": "spins opposed in all of the Cm–Cm pairs at 3.06 Å, half at 5.49 Å and all at 6.52 Å", "energy_meV_per_magnetic_atom": 80}]}, "structure": {"cell": {"a": 3.061, "b": 6.519, "c": 8.288}, "sites": [["Cm", "2a", 0, 0, 0], ["Cr", "4j", 0.5, 0, 0.3445], ["B", "4h", 0, 0.1409, 0.5], ["B", "8l", 0, 0.2373, 0.3033]], "relaxed_in": "r²SCAN", "starting_structure": "a calculated one, made by putting other elements into a structure from the Materials Project or the Crystallography Open Database, with its cell estimated from like compounds, by learned potentials and a fit to DFT's volumes"}, "ground_state": {"method": "r²SCAN", "program": "dft", "energy_above_hull_meV_per_atom": 0}, "notes_on_the_results": {"notes": ["By their coarse meshes of k-points, the list's energies can be several meV off.", "This is the lowest state found from 16 collinear starts. The list's distances and energies, per Cm, are from rougher runs with fewer k-points, on the structure relaxed from parallel spins. With the two compared states relaxed and with the full k-points, the best other state whose large spins aren't parallel lies 8.5 meV per Cm higher. The best other state turns over less often than the simplest orders do, as with two layers up and two down, or unevenly, as with one spin in four. Against parallel spins, the lowest of the simplest lies at +30 meV per Cm in the rougher runs. The list leaves out further states, from +30 up."]}}